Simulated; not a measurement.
{"formula": "Sc6AuIn5", "space_group": "Cmmm", "property": "electric field gradients and quadrupole couplings", "method": {"name": "r²SCAN", "program": "dft", "known_error": "These runs use the DFT code's usual PAW data, as the ground state did."}, "notes": ["The gradients are for atoms at rest. Vzz is the tensor's principal value of largest size. A coupling is the size of eQVzz/h, for the isotope's tabulated quadrupole moment Q (Stone, IAEA, INDC(NDS)-0833, 2021). A site's number counts its element's sites in the structure's order.", "Spin–orbit coupling is left out, which can move the gradients at and beside Au and In. In our tests it moved some heavy elements' by next to nothing, and Bi's in Bi₂Se₃ by over half.", "The gradients are those of the magnetic state, whose order, uneven filling of the orbitals or slight distortion can give a site a gradient or an asymmetry that the structure's symmetry forbids. Where it makes a site's atoms differ, the largest is given. An NQR line leaves out the hyperfine field of that order, which would split it."], "caution": "Some of these results are doubtful; see the notes after them.", "values": {"sites": {"Sc1": {"Vzz_1e21_V_per_m2": 1.09, "asymmetry": 0.97, "isotope": "45Sc", "quadrupole_coupling_size_MHz": 5.8, "highest_NQR_line_MHz": 1.12}, "Sc2": {"Vzz_1e21_V_per_m2": 1.07, "asymmetry": 0.5, "isotope": "45Sc", "quadrupole_coupling_size_MHz": 5.67, "highest_NQR_line_MHz": 1.18}, "Au": {"Vzz_1e21_V_per_m2": -12.5, "asymmetry": 0.04, "Vzz_axis": "along c", "isotope": "197Au", "quadrupole_coupling_size_MHz": 165, "highest_NQR_line_MHz": 82.6}, "In1": {"Vzz_1e21_V_per_m2": -14.6, "asymmetry": 0.12, "isotope": "115In", "quadrupole_coupling_size_MHz": 273, "highest_NQR_line_MHz": 45.4}, "In2": {"Vzz_1e21_V_per_m2": -14.0, "asymmetry": 0.03, "isotope": "115In", "quadrupole_coupling_size_MHz": 261, "highest_NQR_line_MHz": 43.5}, "In3": {"Vzz_1e21_V_per_m2": -12.4, "asymmetry": 0.08, "isotope": "115In", "quadrupole_coupling_size_MHz": 231, "highest_NQR_line_MHz": 38.5}}}, "structure": {"cell": {"a": 4.514, "b": 13.56, "c": 8.503}, "sites": [["Sc", "4k", 0, 0, 0.2414], ["Sc", "8n", 0, 0.3354, 0.2457], ["Au", "2b", 0.5, 0, 0], ["In", "2c", 0.5, 0, 0.5], ["In", "4i", 0, 0.1653, 0], ["In", "4j", 0, 0.1666, 0.5]], "relaxed_in": "r²SCAN", "starting_structure": "a calculated one from the Alexandria database"}, "ground_state": {"method": "r²SCAN", "program": "dft", "energy_above_hull_meV_per_atom": 33, "magnetic_order": "antiferromagnetic", "kind_of_order_is_decided_in_this_method": false}, "notes_on_the_results": {"notes": ["By Löwdin's projections in the DFT code, Au's d orbitals hold 9.59 electrons, and dxy + dx²−y² − (dxz + dyz)/2 − dz² is +0.02, with z along the axis of Vzz. These counts move charge from anions to cations, so they compare only between sites with like neighbours, and to about 0.03 electron. A positive imbalance makes Vzz more positive, but uneven p orbitals, which aren't counted, often outweigh it.", "The gradient at Au is less sure than the known error says. Those of linear gold(I) were 11 to 38% too small, and those of square-planar gold(III) up to 1.9 mm/s off, most of all where the measured one is near zero.", "At Sc1, Sc2, In1, In2 and In3, a coarser mesh of k-points may change the gradient by up to a quarter, or by 0.04 × 10²¹ V/m² where it is small.", "Where the asymmetry is near 1, Vzz's sign and axis say little.", "The remaining notes are on the crystal's structure and ground state.", "The magnetic order is undecided, since the lowest states are too close to rank with confidence. DFT often gives a metal weak moments that the real one lacks, so this one's may not be real."]}, "run_times": {"this_property": ["r²SCAN single point with electric field gradients (12 atoms, 750 k-points, spin-polarised): 1.8 min on 16 vCPUs (Intel Xeon).", "r²SCAN single point with electric field gradients on a coarser k-mesh as a check (12 atoms, 400 k-points, spin-polarised): 3.9 min on 4 vCPUs (Intel Xeon).", "r²SCAN single point (12 atoms, 324 k-points, spin-polarised): 62 s on 16 vCPUs (AMD EPYC).", "Together these used 61 vCPU-minutes."]}}